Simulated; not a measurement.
{"formula": "Li2BaGeSe2S2", "space_group": "C2", "property": "effective masses", "method": {"name": "r²SCAN without spin–orbit coupling or phonons, as the bare bands' conductivity masses, averaged over each edge's carriers at 300 K", "program": "The DFT code and BoltzTraP2 26.3.1", "known_error": "In our tests against HSE06 with spin–orbit coupling, r²SCAN's mean masses were 8% off for the electrons of 12 semiconductors and 13% off for the holes of nine, which were mostly too light."}, "notes": ["A carrier's mass is the harmonic mean over directions.", "The distance to the next band is the least at one k-point, among the states within 0.1 eV of the edge.", "Coordinates of k are in the reciprocal axes of the conventional cell.", "The remaining notes are on the crystal's structure and ground state.", "The gap in r²SCAN is typically 20 to 30% too narrow, by our tests."], "structure": {"cell": {"a": 10.67, "b": 6.833, "c": 6.833, "beta": 128.83}, "sites": [["Li", "4c", 0.2493, 0, 0.2664], ["Ba", "2a", 0, 0.492, 0], ["Ge", "2b", 0, 0.0147, 0.5], ["Se", "4c", 0.1585, 0.8108, 0.8554], ["S", "4c", 0.1605, 0.1971, 0.4711]], "relaxed_in": "r²SCAN", "starting_structure": "a calculated one from the Open Quantum Materials Database"}, "values": {"electron_mass_mₑ": 0.44, "electron_masses_by_direction_mₑ": {"at 3° from the normal to the bc plane": 0.38, "at 3° from c": 0.48, "along b": 0.49}, "electron_density_of_states_mass_mₑ": 0.44, "effective_density_of_conduction_states_at_300_K_per_cm3": 7.3e+18, "conduction_bottom_at": "zone-boundary point k = (1, 0, 0)", "distance_to_the_next_conduction_band_eV": 2.15, "hole_mass_mₑ": 0.97, "hole_masses_by_direction_mₑ": {"at 6° from the normal to the ab plane": 0.72, "along b": 0.82, "at 6° from a": 2.0}, "hole_density_of_states_mass_mₑ": 1.0, "effective_density_of_valence_states_at_300_K_per_cm3": 2.5e+19, "valence_top_at": "zone-boundary point k = (1, 0, 0)", "distance_to_the_next_valence_band_eV": 0.45}, "ground_state": {"method": "r²SCAN", "program": "dft", "energy_above_hull_meV_per_atom": 5, "magnetic_order": "none"}, "run_times": {"this_property": ["r²SCAN single point with band energies (8 atoms, 60 k-points, bands at 88 k-points): 41 s on 4 vCPUs (Intel Xeon).", "r²SCAN single point with band energies, 4 runs (8 atoms, 60 k-points): from 14 s (bands at 205 k-points) to 28 s (bands at 320 k-points) on 16 vCPUs, summing to 81 s.", "BoltzTraP2, band interpolation and Boltzmann transport (8 atoms, 4 bands, 447 irreducible k-points): 7 s on 4 vCPUs (AMD EPYC).", "Together these used 25 vCPU-minutes."]}}